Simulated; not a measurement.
{"formula": "CaMg2Ga2N4", "space_group": "Cm", "property": "spin–orbit splittings at the band edges", "method": {"name": "r²SCAN with spin–orbit coupling", "program": "dft", "known_error": "In our tests on 11 semiconductors with no atom heavier than tellurium, r²SCAN's split-off energies were typically 5% under the measured ones (in Carrier and Wei, arXiv:cond-mat/0403409), while its gaps are usually too narrow, and its spin splittings have had only one test against measurement (Sakano et al., arXiv:1205.3005)."}, "notes": ["The bands, and so the gap, were made self-consistent with spin–orbit coupling, with no atom moved.", "The remaining notes are on the crystal's structure and ground state.", "The gap in r²SCAN is typically 20 to 30% too narrow, by our tests."], "structure": {"cell": {"a": 11.35, "b": 3.291, "c": 8.157, "beta": 132.48}, "sites": [["Ca", "2a", 0, 0, 0], ["Mg", "2a", 0.2049, 0, 0.8536], ["Mg", "2a", 0.6699, 0, 0.4882], ["Ga", "2a", 0.4126, 0, 0.6173], ["Ga", "2a", 0.8525, 0, 0.2175], ["N", "2a", 0.2808, 0, 0.6911], ["N", "2a", 0.4386, 0, 0.1908], ["N", "2a", 0.6272, 0, 0.9137], ["N", "2a", 0.8484, 0, 0.4473]], "relaxed_in": "r²SCAN", "starting_structure": "a calculated one, made by putting other elements into a structure from the Materials Project or the Crystallography Open Database and relaxing it with the learned potential PET-OMat"}, "values": {"r²SCAN_gap_without_the_coupling_eV": 2.18, "r²SCAN_gap_with_the_coupling_eV": 2.18, "valence_top_at": "Γ", "conduction_bottom_at": "Γ", "valence_spin_splitting_meV": 3, "valence_spin_splitting_coefficient_α_eV_Å": "under 0.05", "conduction_spin_splitting_meV": 0, "conduction_spin_splitting_coefficient_α_eV_Å": "under 0.05"}, "ground_state": {"method": "r²SCAN", "program": "dft", "energy_above_hull_meV_per_atom": 14, "magnetic_order": "none"}, "notes_on_the_results": {"notes": ["Without the coupling, neither edge is a threefold level that lies clear of the other bands, so no split-off energy is given.", "Spins at the valence edge: the band's two branches lie 3.5 meV apart. The edge lies 0.199 Å⁻¹ from Γ, where time reversal makes them meet, and under 1 meV higher than the band there. Near Γ they have no splitting that is linear in k, or one with a coefficient under 0.05 eV Å. The fit gives about 0.047, which is too small to be resolved here.", "Spins at the conduction edge: the band's two branches lie within 1 meV of each other. Near Γ they have no splitting that is linear in k, or one with a coefficient under 0.05 eV Å. The fit gives about 0.011, which is too small to be resolved here."]}, "run_times": {"this_property": ["r²SCAN+SOC single point with band energies (9 atoms, 81 k-points, with a search for the band edges over many further k-points): 24 s on 16 vCPUs (AMD EPYC)."]}}